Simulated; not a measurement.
{"formula": "Mg30CrTiO32", "space_group": "P4/mmm", "property": "magnetic ground state among collinear orders", "method": {"name": "r²SCAN+U (U = 1 eV on Cr and 1.4 eV on Ti)", "program": "dft", "known_error": "On oxides and halides with a U in our tests, it told rightly whether a magnet has a net moment or is an antiferromagnet in 158 of 184, missed measured ordered moments by 0.3 μB on average, and gave an order to 10 of 11 that really have none. Its competing phases and elements may have used any of our builds. Put on one zero, their energies agreed within 0.13 meV per atom in nine of ten, but about one magnetic run in fifty ended in another state."}, "notes": ["The moments are spins alone, and a site's is that within a sphere whose radius is about 0.4 of its atom's shortest bond.", "A label such as O1 counts that element's sites, in the structure's order.", "In our tests on oxides, the gap in r²SCAN with a U missed measured ones by 0.5 eV on average, and was about as often too wide as too narrow."], "caution": "Some of these results are doubtful; see the notes after them.", "values": {"magnetic_order": "ferrimagnetic", "kind_of_order_is_decided_in_this_method": false, "net_moment_μB_per_formula_unit": 2.0, "magnetisation_T": 0.039, "site_moments_μB": {"Cr": 3.17, "Ti": -1.35, "O1": 0.05}, "list_of_orders": [{"order": "spins opposed in all of the Cr–Ti pairs at 5.95 Å and all of the Cr–Cr pairs at 8.50 Å", "energy_meV_per_magnetic_atom": -1.3}, {"order": "the ground state's order (spins opposed in all of the Cr–Ti pairs at 5.95 Å and none of the Cr–Cr pairs at 8.50 Å)", "energy_meV_per_magnetic_atom": -1.2}, {"order": "spins opposed in half of the Cr–Ti pairs at 5.95 Å and all of the Cr–Cr pairs at 8.50 Å", "energy_meV_per_magnetic_atom": -0.6}, {"order": "parallel spins", "energy_meV_per_magnetic_atom": 0}]}, "structure": {"cell": {"a": 8.418, "c": 8.496}, "sites": [["Mg", "1a", 0, 0, 0], ["Mg", "1c", 0.5, 0.5, 0], ["Mg", "2e", 0, 0.5, 0.5], ["Mg", "2f", 0, 0.5, 0], ["Mg", "4j", 0.25, 0.25, 0], ["Mg", "4k", 0.2493, 0.2493, 0.5], ["Mg", "8s", 0.249, 0, 0.2477], ["Mg", "8t", 0.2486, 0.5, 0.2486], ["Cr", "1b", 0, 0, 0.5], ["Ti", "1d", 0.5, 0.5, 0.5], ["O", "2g", 0, 0, 0.2343], ["O", "2h", 0.5, 0.5, 0.2434], ["O", "4i", 0, 0.5, 0.2499], ["O", "4l", 0.2527, 0, 0], ["O", "4m", 0.2491, 0, 0.5], ["O", "4n", 0.2496, 0.5, 0], ["O", "4o", 0.2427, 0.5, 0.5], ["O", "8r", 0.25, 0.25, 0.2506]], "relaxed_in": "r²SCAN+U (U = 1 eV on Cr and 1.4 eV on Ti)", "starting_structure": "a calculated one from the Materials Project"}, "ground_state": {"method": "r²SCAN+U", "program": "dft", "energy_above_hull_meV_per_atom": 44}, "notes_on_the_results": {"notes": ["By their coarse meshes of k-points, the list's energies can be several meV off.", "The lowest calculated mixture of competing phases rests on the fitted energy of Cr, with which that metal's compounds are usually off by 0.1 eV for each of its atoms, and seldom by over 0.3. Alloys and other metal-rich compounds of Cr are left out in r²SCAN+U, and one of them might lower the mixture.", "The magnetic order is undecided, since the lowest states are too close to rank with confidence. One of them has opposed spins and no net moment, and the values are for another. Spins are opposed in all of the Cr–Ti pairs at 5.95 Å and in none of the Cr–Cr pairs at 8.42 Å.", "This is the lowest state found from six collinear starts. The list's distances and energies, per Cr or Ti atom, are from rougher runs with fewer k-points, on the structure relaxed from parallel spins. With the two compared states relaxed and with the full k-points, this state lies 1.3 meV per Cr or Ti atom below parallel spins. In the rougher runs, an opposed order at −0.5 meV per Cr or Ti atom has a gap in r²SCAN+U that is 0.06 eV wider than parallel spins'. The list leaves out further states, from −0.5 up.", "The electrons with a U may settle in several states, and this is the lowest that a search found in this cell. The orbitals with a U have less symmetry than the starting structure, and the atoms were free to follow."]}}